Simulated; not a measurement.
{"formula": "Pb2Ti3O8", "space_group": "C2/m", "property": "surface energy and band edges", "of": {"face": "(1 1 0)", "termination": "O, with O at 0.45 Å and Pb at 0.58 Å beneath it as cut"}, "method": {"name": "r²SCAN+rVV10 on a slab, with HSE06 for the band edges that are marked so", "program": "dft", "known_error": "In our tests on ten faces, ionisation energies were on average 0.4 eV off in HSE06 and 0.8 in r²SCAN, and up to 1.1 and 1.7 too low (MgO), and seven faces' affinities 0.3 and 0.4 eV off on average, and up to 0.9 and 1.2; the surface energy is untested."}, "notes": ["Layers, chains or molecules can stay where the learned potential left them, with forces under the limit, so the outer atoms' moves are unsure.", "The cut breaks 6.0 Pb–O (2.30 Å) and 6.0 Ti–O (1.92 Å) bonds per nm², for the two new faces together.", "The slab is bare and stoichiometric. A learned potential (PET-OMat) chose its cut and starting positions, from which r²SCAN+rVV10 relaxed it, with its middle held. A reconstruction may have been missed.", "The remaining notes are on the crystal's structure and ground state.", "The gap in r²SCAN+rVV10 is typically 20 to 30% too narrow, by our tests."], "values": {"surface_energy_J_per_m2": 0.78, "ionisation_energy_eV": 5.12, "electron_affinity_eV": 3.23, "ionisation_energy_hse06_eV": 5.48, "electron_affinity_hse06_eV": 2.67, "gap_at_face_eV": 1.89, "tensile_surface_stress_averaged_over_directions_N_per_m": 0.8, "outer_atoms_move_out_from_slab_middle_A": {"O": -0.78}}, "structure": {"cell": {"a": 12.214, "b": 5.999, "c": 5.133, "beta": 109.71}, "sites": [["Pb", "4i", 0.2933, 0, 0.8368], ["Ti", "2a", 0, 0, 0], ["Ti", "4h", 0, 0.2591, 0.5], ["O", "4i", 0.0874, 0, 0.3974], ["O", "4i", 0.4022, 0, 0.5365], ["O", "8j", 0.0905, 0.2273, 0.8908]], "relaxed_in": "r²SCAN+rVV10", "starting_structure": "a calculated one, made by putting other elements into a structure from the Materials Project or the Crystallography Open Database and relaxing it with the learned potential PET-OMat", "slab": {"atoms": 39, "thickness_A": 16.0, "surface_cell": {"a": 5.13, "b": 6.8, "gamma": 107.6}}}, "ground_state": {"method": "r²SCAN+rVV10", "program": "dft", "energy_above_hull_meV_per_atom": 39, "magnetic_order": "none"}, "notes_on_the_results": {"notes": ["The values leave out spin–orbit coupling, which takes the crystal's gap from 1.89 to 1.83 eV, and can move both band edges."]}, "run_times": {"this_property": ["The learned potential PET-OMat, first guess at the structure, which DFT may not use (13 atoms): 18 s on 4 vCPUs (Intel Xeon).", "The learned potential PET-OMat, screening and relaxations of candidate slabs, 3 runs (at most 128 atoms): from 69 s (1 face) to 7.2 min (14 faces) on 16 vCPUs (AMD EPYC), summing to 10 min.", "r²SCAN+rVV10 relaxation in a fixed cell (26 atoms, 12 k-points, cell with vacuum, 7 steps): 40 s on 4 vCPUs (Intel Xeon 6975P-C).", "r²SCAN+rVV10 single point, 7 runs (cell with vacuum): from 11 s (26 atoms, 12 k-points) to 24 s (78 atoms, 9 k-points) on 16 vCPUs (AMD EPYC), summing to 2.0 min.", "r²SCAN+rVV10 single point, 5 runs: from 12 s (13 atoms, 80 k-points) to 21 s (26 atoms, 6 k-points, cell with vacuum) on 4 vCPUs (AMD EPYC), summing to 76 s.", "r²SCAN+rVV10 relaxation in a fixed cell, 5 runs (cell with vacuum): from 20 s (26 atoms, 12 k-points, 6 steps) to 65 s (78 atoms, 9 k-points, 9 steps) on 16 vCPUs (AMD EPYC), summing to 3.0 min.", "r²SCAN+rVV10 single point with band energies, 3 runs (cell with vacuum): from 27 s (39 atoms, 16 k-points, bands at 28 k-points) to 56 s (78 atoms, 9 k-points, bands at 20 k-points) on 16 vCPUs (AMD EPYC), summing to 1.9 min.", "r²SCAN+rVV10 single point with band energies, 2 runs (13 atoms, bands at 1 k-point): 8 s (60 k-points) and 8 s (48 k-points) on 4 vCPUs (AMD EPYC).", "HSE06 single point, 4 runs: from 16 s (13 atoms, 60 k-points) to 50 s (52 atoms, 4 k-points, cell with vacuum) on 16 vCPUs (AMD EPYC), summing to 2.0 min.", "Together these used 5.3 vCPU-hours.", "These runs were for 3 cuts of its faces together."]}}